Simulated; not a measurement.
{"formula": "KSrPmBr6", "space_group": "P-31c", "property": "effective masses", "method": {"name": "r²SCAN+rVV10 without spin–orbit coupling or phonons, as the bare bands' conductivity masses, averaged over each edge's carriers at 300 K", "program": "Our DFT code and BoltzTraP2 26.3.1"}, "notes": ["A carrier's mass is the harmonic mean over directions.", "The distance to the next band is the least at one k-point, among the states within 0.1 eV of the edge.", "Real 4f levels, which are left out, can lie within the gap, and then take the place of a band edge.", "The remaining notes are on the crystal's structure and ground state.", "Pm is calculated as trivalent, with its 4f electrons held in the core, so their moment and levels are left out. Its PAW file is pslibrary's, regenerated with an added f projector that was set by agreement with VASP.", "The gap in r²SCAN+rVV10 is usually too narrow, but the 4f levels that are left out, above all Pr's and Tb's, can really lie inside a wide gap, and make the real one narrower still."], "caution": "Some of these results are doubtful; see the notes after them.", "structure": {"cell": {"a": 7.665, "c": 13.362}, "sites": [["K", "2b", 0, 0, 0], ["Sr", "2c", "1/3", "2/3", 0.25], ["Pm", "2d", "2/3", "1/3", 0.25], ["Br", "12i", 0.0161, 0.37, 0.6269]], "relaxed_in": "r²SCAN+rVV10", "starting_structure": "a calculated one from the Alexandria database"}, "values": {"electron_mass_mₑ": 4.0, "electron_masses_by_direction_mₑ": {"in the ab plane": 3.0, "along c": 13}, "electron_density_of_states_mass_mₑ": 6.9, "effective_density_of_conduction_states_at_300_K_per_cm3": 4.5e+20, "conduction_bottom_at": "M", "distance_to_the_next_conduction_band_eV": 0.0, "hole_mass_mₑ": 2.9, "hole_masses_by_direction_mₑ": {"in the ab plane": 9.8, "along c": 1.2}, "hole_density_of_states_mass_mₑ": 4.3, "effective_density_of_valence_states_at_300_K_per_cm3": 2.2e+20, "valence_top_at": "Γ", "distance_to_the_next_valence_band_eV": 0.01}, "ground_state": {"method": "r²SCAN+rVV10", "program": "our DFT code", "energy_above_hull_meV_per_atom": 57, "magnetic_order_without_4f_moments": "none"}, "notes_on_the_results": {"on_the_method": {"known_error": "We have no test on bands as narrow as its electrons', whose masses depend strongly on the functional, and whose real carriers often hop as small polarons."}}, "run_times": {"this_property": ["Our DFT code, r²SCAN+rVV10 single point with band energies, 5 runs (18 atoms, 18 k-points): from 9 s (bands at 12 k-points) to 63 s (bands at 320 k-points) on 16 vCPUs (Intel Xeon), summing to 3.0 min.", "Our DFT code, r²SCAN+rVV10 single point with band energies (18 atoms, 18 k-points, bands at 3 k-points): 25 s on 4 vCPUs (Intel Xeon).", "BoltzTraP2, band interpolation and Boltzmann transport (18 atoms, 16 bands, 332 irreducible k-points): 7 s on 4 vCPUs (AMD EPYC).", "Together these used 50 vCPU-minutes."]}}